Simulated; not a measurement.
{"formula": "Ni2MnSn", "space_group": "Fm-3m", "property": "relaxed structure and ground state", "method": {"name": "LDA", "program": "dft", "in_general": "The crystal is relaxed with density functional theory in a plane-wave PAW code, using LDA, the local density approximation, with spin. DFT starts from a learned potential's guess (PET-MAD or PET-OMat) where that lies near the starting structure, and from the starting structure too where the guess goes far. A few collinear magnetic orders are tried wherever a moment survives, and the relaxation keeps the starting symmetry unless such an order lowers it. All this is at 0 K, for perfectly ordered crystals, without zero-point energy, spin–orbit coupling, a Hubbard U or long-range dispersion forces.", "caveats": ["Its PAW files were made for PBE, and in tests two programs' LDA formation energies typically differed by 0.01 eV per atom, and by 0.02 in oxides."]}, "values": {"volume_Å3_per_atom": 12.74, "density_g_per_cm3": 9.48, "formation_energy_eV_per_atom": -0.075, "band_gap_eV": 0.0, "magnetic_order": "ferromagnetic", "net_spin_moment_μB_per_formula_unit": 3.76, "largest_atomic_spin_moment_μB": 3.22}, "structure": {"cell": {"a": 5.886}, "sites": [["Ni", "8c", 0.25, 0.25, 0.25], ["Mn", "4a", 0, 0, 0], ["Sn", "4b", 0.5, 0.5, 0.5]], "relaxed_in": "LDA", "starting_structure": "a measured one from the Crystallography Open Database", "before_relaxation": {"space_group": "Fm-3m", "cell": {"a": 6.06}, "sites": [["Ni", "8c", 0.25, 0.25, 0.25], ["Mn", "4a", 0, 0, 0], ["Sn", "4b", 0.5, 0.5, 0.5]]}}, "measured": ["Measured at an unlisted temperature: a = 6.060 Å (Physica Status Solidi, Sectio A: Applied Research 76, K117, 1983; COD 1537755). The relaxed volume is 8.4% smaller."], "notes_on_the_results": {"notes": ["Relaxed Ni₂MnSn: space group Fm-3m, 4 atoms in the primitive cell, 12.74 Å³ per atom, 9.48 g/cm³", "Neighbours: Ni has 4 Mn at 2.55 Å, 4 Sn at 2.55 Å and 6 Ni at 2.94 Å. Mn has 8 Ni at 2.55 Å and 6 Sn at 2.94 Å. Sn has 8 Ni at 2.55 Å and 6 Mn at 2.94 Å.", "Formation energy: −0.075 eV per atom, from ferromagnetic fcc Ni (space group Fm-3m), α-Mn (space group I-43m) and white Sn (space group I4_1/amd; LDA puts this form 18 meV per atom lower than grey Sn).", "Magnetism: ferromagnetic, with a net moment of 3.76 μB per formula unit (μ₀M = 0.859 T). The moments within atomic spheres, whose radii are about 0.4 of each atom's shortest bond and so grow with it, are Ni 0.22, Mn 3.22 μB.", "This is the lowest state found from five collinear starts. On the structure relaxed from parallel spins, rougher runs with fewer k-points give the states these energies in meV per Mn, by the share of Mn–Mn pairs that are opposed: parallel, 0; 1/4 at 4.16 Å and half at 5.89 Å, +49; 2/3 at 4.16 Å and 1/3 at 5.89 Å, +64; half at 4.16 Å and all at 5.89 Å, +68. With each relaxed and with the full k-points, the best other state of short period lies 63 meV per Mn higher. An order that turns over less often, as with two layers up and two down, or unevenly, as with one spin in four, lies closer to parallel spins, at +49 meV per Mn in the rougher runs, but isn't counted as the best other state. The list leaves out further states, from +90 up.", "Band gap (LDA): none, so it is a metal. The density of states at the Fermi level, averaged over about 0.1 eV, is 0.72 per eV per atom. Its spin polarisation is 35%, in favour of the minority spin."]}, "run_times": {"this_calculation": ["LDA single point, 9 runs (spin-polarised): from 2 s (4 atoms, 6×6×6 k-mesh) to 12 s (16 atoms, 216 k-points, light settings) on 4 vCPUs (AMD EPYC), summing to 52 s.", "LDA relaxation, 2 runs (4 atoms, spin-polarised, 5 steps): 4 s (9×9×9 k-mesh) and 10 s (16×16×16 k-mesh) on 4 vCPUs (AMD EPYC).", "LDA relaxation (8 atoms, 392 k-points, spin-polarised, 5 steps): 4 s on 16 vCPUs (AMD EPYC).", "LDA single point with band energies (4 atoms, 16×16×16 k-mesh, bands at 145 k-points, spin-polarised): 6 s on 4 vCPUs (AMD EPYC).", "Together these used 5.9 vCPU-minutes."]}}